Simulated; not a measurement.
{"formula": "CaCoP4O12", "space_group": "C2/c", "property": "altermagnetism and spin splitting", "method": {"name": "r²SCAN+U (U = 2.3 eV on Co)", "program": "dft", "known_error": "Its classing of a given order agreed with a second analysis for all 137 antiferromagnets in our tests, and r²SCAN overstated the largest splitting by 40% in the one metal that we set against photoemission (Yang et al., arXiv:2405.12575)."}, "notes": ["These values belong to the calculated collinear order, which may well not be the real one, and another order would have others.", "A mean splitting is over a k-mesh with points where symmetry allows no splitting, which in our tests made it typically 5% too low, and can hide most of a small one.", "The remaining notes are on the crystal's structure and ground state.", "In our tests on oxides, the gap in r²SCAN with a U missed measured ones by 0.5 eV on average, and was about as often too wide as too narrow.", "r²SCAN+U can choose the wrong magnetic order, or give one to a crystal that really has none."], "caution": "Some of these results are doubtful; see the notes after them.", "structure": {"cell": {"a": 12.231, "b": 8.715, "c": 9.918, "beta": 118.65}, "sites": [["Ca", "4e", 0, 0.5499, 0.25], ["Co", "4c", 0.25, 0.25, 0], ["P", "8f", 0.0029, 0.2206, 0.471], ["P", "8f", 0.1916, 0.0025, 0.6965], ["O", "8f", 0.0392, 0.3607, 0.4199], ["O", "8f", 0.0558, 0.2376, 0.9264], ["O", "8f", 0.0868, 0.1191, 0.1761], ["O", "8f", 0.1228, 0.1128, 0.5512], ["O", "8f", 0.2111, 0.4193, 0.8274], ["O", "8f", 0.233, 0.0855, 0.8424]], "relaxed_in": "r²SCAN+U (U = 2.3 eV on Co)", "starting_structure": "a calculated one from the Materials Project"}, "values": {"is_altermagnet": true, "largest_spin_moment_within_a_sphere_μB": 2.65, "wave_type": "d", "mean_splitting_in_the_top_1_eV_of_filled_states_eV": 0.016, "mean_splitting_in_the_bottom_1_eV_of_empty_states_eV": 0.005, "largest_splitting_in_those_filled_states_eV": 0.075, "is_clearly_below_other_sorts_of_order": false, "best_other_order_less_best_altermagnet_meV_per_magnetic_atom": 0.0}, "ground_state": {"method": "r²SCAN+U", "program": "dft", "energy_above_hull_meV_per_atom": 0, "magnetic_order": "antiferromagnetic"}, "notes_on_the_results": {"notes": ["In the calculated order, spins are opposed in all of the Co–Co pairs at 5.74 Å and in all at 6.60 Å. The real crystal's pattern can be another.", "It is an altermagnet, of d-wave type. No translation or inversion takes one spin's atoms to the other's, but a twofold rotation does. So the two spins' bands are split, with a sign that changes across two surfaces through Γ. Of the orders that were searched, the best that isn't an altermagnet lies within 0.5 meV per Co of it, which is too close to rank. That compares the best order of each sort on the structure and k-points of the search's rougher runs, and so leaves out what each gains by relaxing. An order that alternates from cell to cell is no altermagnet. For each of the 5 distinct ways to double the cell, the one that is most like this order was also run, with no atom moved from this order's own relaxed structure. The lowest of those, which alternates across the (001) planes, lies 1 meV per Co higher. The energy that is given for the best other order counts the lowest of the doubled cells too.", "The splittings leave out spin–orbit coupling, and are between each band and the same band of the other spin at its k-point. The largest splitting found in the top 1 eV of the filled states is 0.075 eV, between −0.77 and −0.70 eV from the valence top, at a point near k = (0.1, 0.67, 0.2). Bands are paired in order of energy, which understates a splitting where they cross. Here k is in the reciprocal axes of the conventional cell."]}, "run_times": {"this_property": ["r²SCAN+U single point, 6 runs (spin-polarised): from 29 s (36 atoms, 4×4×4 k-mesh) to 1.9 min (72 atoms, 32 k-points) on 16 vCPUs (AMD EPYC), summing to 6.5 min."]}}